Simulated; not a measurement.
{"formula": "LaFeGa", "space_group": "C2/m", "property": "magnetic ground state among collinear orders", "method": {"name": "r²SCAN", "program": "dft", "known_error": "On metals of V to Ni other than oxides and halides in our tests, it told rightly whether a magnet has a net moment or is an antiferromagnet in 82 of 96, made strong magnets' net moments 14% too large on average, and gave moments to 13 of 22 that have no magnetic order. Its competing phases and elements may have used any of our builds. Put on one zero, their energies agreed within 0.13 meV per atom in nine of ten, but about one magnetic run in fifty ended in another state."}, "notes": ["The moments are spins alone, and a site's is that within a sphere whose radius is about 0.4 of its atom's shortest bond.", "Moments that are too large can reverse the polarisation's sign, as they do in iron.", "r²SCAN puts the magnetic metals Cr, Fe and Co too low in energy beside many of their compounds, so one that has been made can seem unstable, most of all where that element is among its competing phases.", "In our tests r²SCAN made most magnetic metals' net moments too large, a few by over half. A weak moment can be several times too large, and even a large one may not be real."], "caution": "Some of these results are doubtful; see the notes after them.", "structure": {"cell": {"a": 11.953, "b": 4.213, "c": 5.271, "beta": 102.53}, "sites": [["La", "4i", 0.114, 0, 0.3294], ["Fe", "4i", 0.2081, 0, 0.8999], ["Ga", "4i", 0.4059, 0, 0.1735]], "relaxed_in": "r²SCAN", "starting_structure": "a calculated one from the Alexandria database"}, "values": {"magnetic_order": "ferromagnetic", "kind_of_order_is_decided_in_this_method": true, "net_moment_μB_per_formula_unit": 1.75, "magnetisation_T": 0.31, "site_moments_μB": {"La": -0.13, "Fe": 2.3, "Ga": -0.05}, "spin_polarisation_at_fermi_level_percent": -25, "list_of_orders": [{"order": "parallel spins", "energy_meV_per_magnetic_atom": 0}, {"order": "spins opposed in none of the Fe–Fe pairs at 2.47 Å, all at 5.00 Å and none at 5.30 Å", "energy_meV_per_magnetic_atom": 25}, {"order": "spins opposed in none of the Fe–Fe pairs at 2.47 Å, none at 5.00 Å and all at 5.30 Å", "energy_meV_per_magnetic_atom": 26}, {"order": "spins opposed in none of the Fe–Fe pairs at 2.47 Å, all at 5.00 Å and all at 5.30 Å", "energy_meV_per_magnetic_atom": 34}, {"order": "spins opposed in all of the Fe–Fe pairs at 2.47 Å, all at 5.00 Å and all at 5.30 Å", "energy_meV_per_magnetic_atom": 199}]}, "ground_state": {"method": "r²SCAN", "program": "dft", "energy_above_hull_meV_per_atom": 184}, "notes_on_the_results": {"notes": ["By their coarse meshes of k-points, the list's energies can be several meV off.", "The polarisation is averaged over about 0.1 eV, and is negative since it favours the minority spin.", "This is the lowest state found from 18 collinear starts. The list's distances and energies, per Fe, are from rougher runs with fewer k-points, on the structure relaxed from parallel spins. With the two compared states relaxed and with the full k-points, the best other state (spins opposed in none of the pairs at 2.47 Å, none at 5.00 Å and all at 5.30 Å) lies 7.2 meV per Fe higher. The list leaves out further states, from +116 up.", "The best other state, which lay at +26 meV per Fe in the rougher runs, has relaxed into a structure that differs from the ground state's by a strain of up to 6.0% and shifts of up to 0.14 Å. A start with parallel spins that is relaxed from there reaches no clearly lower form."]}}